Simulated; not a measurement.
{"formula": "Bi(BF4)3", "space_group": "P6_3/m", "property": "point defect", "of": {"defect": "Ge on B's site"}, "method": {"name": "r²SCAN supercell at one k-point, searched from several starting structures in PBEsol, corrected for its size, and set against HSE06's band edges", "program": "VASP 6.6.1, with our DFT code for the band edges and the permittivity, and pydefect 0.10.1 for the correction"}, "notes": ["Charges from +1 to −1 were calculated, in a supercell of 96 atoms whose images lie 10.6 Å apart. There, at one mean-value k-point, away from Γ, VASP relaxed twelve defect structures with PBEsol, and then, with r²SCAN, the best at each charge that the defect held. A relaxation stops, often at its first step in the second functional, once it is predicted to gain under 4 meV more in the first or 8 meV in the second, and that gain is counted. One that runs out of steps may have up to 50 meV left. The size correction (after Kumagai and Oba) uses a static permittivity of 7.1 to 12.9 by axis.", "The band edges are HSE06's, by our DFT code, 8.0 eV apart. Aligned by the mean electrostatic potential, HSE06's valence-band top lies 0.99 eV below r²SCAN's, and its conduction-band bottom 0.28 eV above r²SCAN's, whose gap is 6.68 eV with the supercell's settings. These values leave out spin–orbit coupling, which narrows the ground state's gap by 1.62 eV. Unless it is said below, a deep level stays put while those edges move, so its depth changes by that edge's shift.", "Only the nearest neighbours are listed, so longer bonds may be left out.", "The remaining notes are on the crystal's structure and ground state.", "Without spin–orbit coupling, the gap in r²SCAN of a compound of Pb, Bi or Po can be far wider than the real one, as it is in PbTe and Bi₂Te₃.", "With spin–orbit coupling a gap in r²SCAN is usually too narrow, so it needn't be nearer the real one than the gap without."], "caution": "Some of these results are doubtful; see the notes after them.", "structure": {"cell": {"a": 8.947, "c": 5.754}, "sites": [["Bi", "2c", "1/3", "2/3", 0.25], ["B", "6h", 0.3836, 0.0923, 0.25], ["F", "6h", 0.0245, 0.4738, 0.25], ["F", "6h", 0.2123, 0.0115, 0.25], ["F", "12i", 0.2018, 0.7456, 0.5515]], "relaxed_in": "r²SCAN", "starting_structure": "a guess, made by putting other elements into another crystal's structure, and relaxing or resizing it with learned potentials"}, "values": {"stable_charges": null, "transition_levels": null, "formation_energy_with_fermi_level_at_valence_band_top_eV": null, "formation_energy_with_fermi_level_in_mid_gap_eV": null}, "ground_state": {"method": "r²SCAN", "program": "our DFT code", "energy_above_hull_meV_per_atom": 0, "magnetic_order": "none"}, "notes_on_the_results": {"notes": ["The defect's levels aren't settled, since at a charge of −1 a run didn't finish or didn't settle.", "The study goes on without counting those runs of the defect, so none of the numbers below is settled. As the Fermi level rises through the gap, the defect's charge goes from +1 to −1. (+1/−1) lies 4.36 eV above the valence-band top and 3.60 eV below the conduction-band bottom. It takes more than one electron at once (negative U), and there the charge 0 lies 0.51 eV higher. A missing state could only deepen the donor level.", "At a charge of +1, it has 4 F at 1.68 to 1.73 Å, where B had 4 F at 1.33 to 1.43 Å, and lies 0.4 Å off the site, and one F atom has moved 0.7 Å away from the defect's site. At a charge of −1, it has 4 F at 1.95 to 2.24 Å, where B had 4 F at 1.33 to 1.43 Å, and lies 0.8 Å off the site, and one F atom has moved 1.9 Å away from the defect's site.", "Formation energy, not settled: 0.66 eV with the Fermi level in mid-gap (−3.32 eV at the valence-band top and −2.56 eV at the conduction-band bottom), under the conditions of growth that favour the defect most, with chemical potentials, counted from the elements at 0 K, of −0.52 eV for Ge and −2.76 eV for B, in equilibrium with solid Ge₃F₈ from the Materials Project, solid Ge₂(BF₄)F₃ (structure by analogy) and solid BiGeF₇ (structure by analogy). Where the energy is below zero, the defect would form until it had moved the Fermi level.", "At a charge of −1 at least one starting structure didn't settle, or rearranged the whole cell, and is left out."], "on_the_method": {"known_error": "Twenty donors' levels were 0.15 eV from measured ones on average, but the seven deeper than 0.1 eV were 0.4 off and the worst 1.4; formation energies were 0.5 eV off for Schottky and Frenkel pairs, nearly all in halides, and a like calculation of neutral oxygen vacancies was 0.8 eV off."}}, "run_times": {"this_property": ["Our DFT code, HSE06 single point with band energies (32 atoms, 36 k-points, bands at 1 k-point): 1.9 min on 16 vCPUs (AMD EPYC).", "Our DFT code, r²SCAN single point with band energies (32 atoms, 80 k-points, bands at 4 k-points): 8 s on 16 vCPUs (AMD EPYC).", "Our DFT code, r²SCAN DFPT Γ-point phonons, permittivity and Born charges with their ground state (32 atoms, 36 k-points, further k-points of its own for the field's response): 67 s on 16 vCPUs (AMD EPYC).", "pydefect, finite-size charge corrections, 11 runs: 2 to 4 s each on 4 vCPUs, summing to 25 s.", "Its runs, timed or not, include those on the perfect crystal, and any on an element, but not those behind its hull of competing phases."]}}